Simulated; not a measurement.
{"formula": "C16H24CdN8O8", "space_group": "P-1", "property": "refractive index and optical absorption", "method": {"name": "r²SCAN+rVV10 by independent particles, moved to HSE06's gap, without excitons, local fields, phonons or spin–orbit coupling", "program": "dft", "known_error": "In our tests on three crystals of molecules or rare-gas atoms the refractive index was 6 to 9% too high, partly because their relaxed cells are denser than the measured ones."}, "notes": ["Local fields, which are strong in a molecule or a molecular ion, would lower the index most along its bonds, and can halve the birefringence, though they hardly changed a carbonate's.", "The onsets rest on HSE06's gap, which is too narrow in such crystals, and leave out excitons, which lower a real edge and so take back much of that error, or reverse it. In our two tests, that gap lay 0.3 and 0.4 eV above the measured edge of absorption.", "Coordinates of k are in the reciprocal axes of the conventional cell.", "The remaining notes are on the crystal's structure and ground state.", "In a crystal of molecules, the gap in r²SCAN+rVV10 was typically 35 to 45% narrower than by G₀W₀ in our tests."], "caution": "Some of these results are doubtful; see the notes after them.", "structure": {"cell": {"a": 7.541, "b": 7.726, "c": 9.689, "alpha": 93.63, "beta": 95.97, "gamma": 111.38}, "sites": [["Cd", "1a", 0, 0, 0], ["C", "2i", 0.0319, 0.6882, 0.7295], ["C", "2i", 0.1043, 0.4654, 0.3495], ["C", "2i", 0.1024, 0.0273, 0.486], ["C", "2i", 0.2422, 0.347, 0.2027], ["C", "2i", 0.2473, 0.1921, 0.5808], ["C", "2i", 0.3582, 0.6612, 0.9662], ["C", "2i", 0.3791, 0.3164, 0.1217], ["C", "2i", 0.4882, 0.1946, 0.9602], ["O", "2i", 0.0958, 0.8237, 0.1644], ["O", "2i", 0.1961, 0.2809, 0.6707], ["O", "2i", 0.422, 0.2319, 0.5609], ["O", "2i", 0.4558, 0.0337, 0.322], ["N", "2i", 0.0556, 0.2387, 0.1787], ["N", "2i", 0.2764, 0.4849, 0.3059], ["N", "2i", 0.3249, 0.1818, 0.0156], ["N", "2i", 0.4297, 0.5854, 0.8641], ["H", "2i", 0.0039, 0.7881, 0.2318], ["H", "2i", 0.0937, 0.564, 0.4287], ["H", "2i", 0.1151, 0.063, 0.3791], ["H", "2i", 0.1499, 0.9099, 0.4937], ["H", "2i", 0.1848, 0.7497, 0.7264], ["H", "2i", 0.2208, 0.8982, 0.2193], ["H", "2i", 0.2078, 0.6084, 0.9779], ["H", "2i", 0.3511, 0.4724, 0.7909], ["H", "2i", 0.4076, 0.5901, 0.3489], ["H", "2i", 0.4465, 0.1139, 0.4014], ["H", "2i", 0.4862, 0.0989, 0.8737], ["H", "2i", 0.4975, 0.9413, 0.3649]], "relaxed_in": "r²SCAN+rVV10", "starting_structure": "a measured one from the Crystallography Open Database"}, "values": {"refractive_index_at_long_wavelengths": 1.72, "electronic_permittivity": 2.96, "refractive_index_at_589_nm": 1.77, "refractive_index_at_589_nm_by_polarisation": {"at 41° from b": 1.5, "at 59° from b": 1.77, "at 34° from a": 2.0}, "birefringence_at_long_wavelengths": 0.428, "birefringence_at_589_nm": 0.508, "abbe_number": 19, "onset_of_direct_absorption_at_1_per_μm_eV": 4.07, "onset_above_band_gap_eV": 0.11, "onset_of_direct_absorption_at_10_per_μm_eV": 4.23, "direct_absorption_at_589_nm_per_μm": 0, "efficiency_of_an_ideal_solar_cell_0.5_μm_thick_by_direct_absorption_percent": 0.0}, "ground_state": {"method": "r²SCAN+rVV10", "program": "dft", "energy_above_hull_meV_per_atom": 132, "magnetic_order": "none"}, "notes_on_the_results": {"notes": ["Every transition is moved up by 0.76 eV, which makes the least direct gap 4.07 eV, as in HSE06. The band gap in HSE06 is 3.96 eV, and without phonons nothing is absorbed between the two.", "The transition across r²SCAN+rVV10's least direct gap, at the zone-boundary point k = (0, 0.5, 0), is forbidden or nearly so: its Kane energy 2|p|²/m is under 0.01 eV. The first transition at that point whose mean Kane energy is 1 eV or more lies 0.24 eV higher.", "Some polarisation reaches 1 per μm at 4.07 eV, but from 4.83 to 5.21 eV none does, and only at 5.52 eV do they all. The first polarisation lies at 36° from a and the last at 42° from b, 78° apart. In between, the strongest absorption falls back to 0.00 per μm, at 4.83 eV.", "Up to 11 eV, the mean ε₂, smoothed by 0.1 eV, has 5 peaks, of which the lowest in energy and the most prominent are 7.2 at 4.4 eV, 1.8 at 6.7 eV, 2.3 at 7.6 eV and 2.1 at 10.1 eV.", "A weaker band lies below the main absorption, and the onset at 1 per μm may be either's."]}, "run_times": {"this_property": ["HSE06 single point with band energies (57 atoms, 12 k-points, bands at 6 k-points): 71 s on 16 vCPUs (Intel Xeon).", "r²SCAN+rVV10 single point with independent-particle optics (57 atoms, 40 k-points, 229 bands, k·p interpolation between the k-points): 94 s on 16 vCPUs (Intel Xeon).", "r²SCAN+rVV10 single point with independent-particle optics (57 atoms, 40 k-points, 1 k-point for the optics, 78 empty bands): 27 s on 16 vCPUs (Intel Xeon).", "Together these used 51 vCPU-minutes."]}}